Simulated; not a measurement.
{"formula": "GeAsSe", "space_group": "Pnna", "property": "surface energy and band edges", "of": {"face": "(0 0 1)", "termination": "2 Se, with 2 As at 0.25 Å beneath it as cut"}, "method": {"name": "r²SCAN+rVV10 on a slab, with HSE06 for the band edges that are marked so", "program": "dft", "known_error": "In our tests on ten faces, ionisation energies were on average 0.4 eV off in HSE06 and 0.8 in r²SCAN, and up to 1.1 and 1.7 too low (MgO), and seven faces' affinities 0.3 and 0.4 eV off on average, and up to 0.9 and 1.2; the surface energy is untested."}, "notes": ["Layers, chains or molecules can stay where the learned potential left them, with forces under the limit, so the outer atoms' moves are unsure.", "The cut breaks no bond between nearest neighbours.", "The slab is bare and stoichiometric. A learned potential (PET-OMat) chose its cut and starting positions, from which r²SCAN+rVV10 relaxed it, with its middle held. A reconstruction may have been missed.", "The remaining notes are on the crystal's structure and ground state.", "The gap in r²SCAN+rVV10 is typically 20 to 30% too narrow, by our tests."], "values": {"surface_energy_J_per_m2": 0.16, "cleavage_energy_meV_per_A2": 19.5, "ionisation_energy_eV": 5.83, "electron_affinity_eV": 4.02, "ionisation_energy_hse06_eV": 6.05, "electron_affinity_hse06_eV": 3.79, "gap_at_face_eV": 1.81, "tensile_surface_stress_averaged_over_directions_N_per_m": 0.1, "outer_atoms_move_out_from_slab_middle_A": {"Se": 0.03}}, "structure": {"cell": {"a": 5.085, "b": 10.188, "c": 11.907}, "sites": [["Ge", "4c", 0.25, 0, 0.2343], ["Ge", "4d", 0.7052, 0.25, 0.25], ["As", "8e", 0.0785, 0.5855, 0.8688], ["Se", "8e", 0.0716, 0.6566, 0.39]], "relaxed_in": "r²SCAN+rVV10", "starting_structure": "a measured one from the Crystallography Open Database", "slab": {"atoms": 48, "thickness_A": 23.8, "surface_cell": {"a": 5.09, "b": 10.19, "gamma": 90.0}}}, "ground_state": {"method": "r²SCAN+rVV10", "program": "dft", "energy_above_hull_meV_per_atom": 0, "magnetic_order": "none"}, "run_times": {"this_property": ["The learned potential PET-OMat, first guess at the structure, which DFT may not use (24 atoms): 18 s on 4 vCPUs (AMD EPYC).", "The learned potential PET-OMat, screening and relaxations of candidate slabs (at most 128 atoms, 14 faces): 9.1 min on 16 vCPUs (AMD EPYC).", "r²SCAN+rVV10 relaxation in a fixed cell, 2 runs (8 k-points, cell with vacuum): 24 s (48 atoms, 2 steps) and 25 s (24 atoms, 5 steps) on 16 vCPUs (AMD EPYC).", "r²SCAN+rVV10 single point, 3 runs (24 atoms): from 22 s (6 k-points, cell with vacuum) to 36 s (8 k-points, cell with vacuum) on 4 vCPUs (AMD EPYC), summing to 87 s.", "r²SCAN+rVV10 single point (48 atoms, 8 k-points, cell with vacuum): 25 s on 16 vCPUs (AMD EPYC).", "r²SCAN+rVV10 single point with band energies (48 atoms, 8 k-points, bands at 22 k-points, cell with vacuum): 50 s on 16 vCPUs (AMD EPYC).", "r²SCAN+rVV10 single point with band energies, 2 runs (24 atoms, bands at 1 k-point): 23 s (12 k-points) and 25 s (20 k-points) on 4 vCPUs (AMD EPYC).", "HSE06 single point with band energies (24 atoms, 20 k-points, bands at 6 k-points): 52 s on 32 vCPUs (AMD EPYC).", "HSE06 single point (24 atoms, 6 k-points, cell with vacuum): 5.5 min on 16 vCPUs (AMD EPYC).", "Together these used 5.1 vCPU-hours."]}}